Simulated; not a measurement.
{"formula": "La2CoRhGe4", "space_group": "Amm2", "property": "Bader charges", "method": {"name": "r²SCAN, with Bader's analysis of the density", "program": "our DFT code", "known_error": "In our tests on over 100 crystals, our DFT code's and VASP's mean charges of an element differed by 0.01 e in the median, and by about 0.3 e at most, in perchlorates, where our DFT code's match a calculation with all the electrons."}, "notes": ["Sites are numbered by element in the order of the structure's list, and are given only where an element's atoms differ by 0.05 e or more.", "A Bader charge is not an oxidation state: in a salt it's usually smaller, and in an alloy it also counts how the atoms share the space.", "Our own script averages the atoms' charges, and gives any maximum of the density on a bond between two like atoms of a non-metal or metalloid to those atoms.", "Electrons between the atoms, as in an electride, count as an atom's unless the density has a maximum there."], "caution": "The crystal's structure or ground state is in some doubt; see the notes after the results.", "structure": {"cell": {"a": 4.285, "b": 4.356, "c": 17.152}, "sites": [["La", "2a", 0, 0, 0], ["La", "2b", 0.5, 0, 0.2173], ["Co", "2a", 0, 0, 0.7885], ["Rh", "2b", 0.5, 0, 0.4263], ["Ge", "2a", 0, 0, 0.3533], ["Ge", "2a", 0, 0, 0.6534], ["Ge", "2b", 0.5, 0, 0.5678], ["Ge", "2b", 0.5, 0, 0.8534]], "relaxed_in": "r²SCAN", "starting_structure": "a calculated one from the Open Quantum Materials Database"}, "values": {"mean_charges_e": {"La": 1.54, "Co": -0.36, "Rh": -0.92, "Ge": -0.45}, "charges_of_unlike_sites_e": {"Ge1": -0.17, "Ge2": -0.75, "Ge3": -0.68, "Ge4": -0.19}, "mean_basin_volumes_Å3": {"La": 21.8, "Co": 14.6, "Rh": 20.0, "Ge": 20.5}}, "ground_state": {"method": "r²SCAN", "program": "our DFT code", "energy_above_hull_meV_per_atom": 0, "magnetic_order": "antiferromagnetic"}, "notes_on_the_results": {"notes": ["The remaining notes are on the crystal's structure and ground state.", "Only some starts reach its moments, and DFT often gives such a metal moments that the real one lacks, so this one's may not be real."]}, "run_times": {"this_property": ["Our DFT code, r²SCAN single point with Bader charges (16 atoms, 288 k-points, spin-polarised): 2.7 min on 16 vCPUs (AMD EPYC)."]}}